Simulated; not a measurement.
{"formula": "LaSc2Pd4Zn", "space_group": "R-3m", "property": "orbital make-up of the electronic states", "method": {"name": "r²SCAN, with Löwdin's projections of the states", "program": "our DFT code", "known_error": "In our tests on 61 crystals, our DFT code and VASP agreed within 0.05 eV on a centre and 1 point on a share nine times in ten, but another choice of orbitals often changes a share by 10 to 60% of itself, and typically moves a centre by 0.1 eV, or by 0.3 for an early metal's d and 0.7 for a metal's p."}, "notes": ["Our DFT code projects the states on free atoms' orbitals, made orthogonal by Löwdin's method, and our own script averages over energy, so counts and shares are approximate.", "A shell's centre is the mean energy of the middle 80% of its filled states, over all its element's atoms, and its marks are the means around their 10% and 90% points. Its count includes its share of the bonds, so a formally empty shell has one too.", "In our tests against measurement (in arXiv:1505.05245 and arXiv:2007.11150), r²SCAN put the d states of Zn and Cd 1.6 to 3.2 eV too high.", "Energies are from the Fermi level, and states are counted down to −12 eV, or −17 for La 5d, Sc 3d and Zn 3d. A shell may have gaps between its marks, so its centre is a mean and needn't be a level. Weight in a distant band can pull a mark far out, and the centre too.", "Densities of states are of both spins, and are converged to about 5%, except beside narrow peaks and in dips. Those at the Fermi level are averaged over about 0.1 eV, so beside a steep edge they take in its tail.", "The rest of the states lies in shells that aren't named, such as most elements' outer s, or in no orbital, as between the atoms. Most metals' empty p shells aren't projected on, so their neighbours' counts and shares take in part of that weight.", "The d shells of La and Sc are wide enough to take in part of the neighbours' states, so their weight in the filled states and at the Fermi level can be too high.", "The f shell of La is empty in the free atom, so its count is mixed in from other states, and its weight in the filled states and at the Fermi level depends much on the projection."], "structure": {"cell": {"a": 4.492, "c": 26.786}, "sites": [["La", "3a", 0, 0, 0], ["Sc", "6c", 0, 0, 0.2331], ["Pd", "6c", 0, 0, 0.1322], ["Pd", "6c", 0, 0, 0.4023], ["Zn", "3b", 0, 0, 0.5]], "relaxed_in": "r²SCAN", "starting_structure": "a calculated one from the Alexandria database"}, "values": {"filled_shells": {"La 5d": {"electrons_per_atom": 2.0, "centre_eV": -1.96, "lower_mark_eV": -4.2, "upper_mark_eV": -0.4}, "La 4f": {"electrons_per_atom": 0.1, "centre_eV": -1.85, "lower_mark_eV": -3.9, "upper_mark_eV": -0.3}, "Sc 3d": {"electrons_per_atom": 1.7, "centre_eV": -2.58, "lower_mark_eV": -4.9, "upper_mark_eV": -0.3}, "Pd 4d": {"electrons_per_atom": 9.3, "centre_eV": -3.54, "lower_mark_eV": -4.5, "upper_mark_eV": -2.5}, "Zn 3d": {"electrons_per_atom": 10.0, "centre_eV": -7.43, "lower_mark_eV": -7.5, "upper_mark_eV": -7.0}}, "states_at_the_fermi_level_per_eV_per_atom": 0.64, "mean_states_per_eV_per_atom_in_ranges_from_the_fermi_level": {"−1.5 to 0 eV": 0.45, "−0.3 to 0 eV": 0.4, "0 to 0.3 eV": 0.9, "0 to 1.5 eV": 0.79}, "shares_at_the_fermi_level_percent": {"Sc 3d": 40, "La 5d": 19, "Pd 4d": 8, "La 4f": 1, "the rest": 31}, "states_at_the_fermi_level_per_eV_per_atom_of_its_element": {"La 5d": 0.98, "La 4f": 0.07, "Sc 3d": 1.02, "Pd 4d": 0.1, "Zn 3d": 0.012}}, "ground_state": {"method": "r²SCAN", "program": "our DFT code", "energy_above_hull_meV_per_atom": 72, "magnetic_order": "none"}, "notes_on_the_results": {"notes": ["Within 1.5 eV of the Fermi level the density of states, per eV and atom and averaged over about 0.1 eV, is highest (1.21) at +0.95 eV. Within 1.5 eV of the Fermi level it is lowest (0.19) at −1.40 eV."]}, "run_times": {"this_property": ["Our DFT code, r²SCAN single point with density of states (8 atoms, 9×9×9 k-mesh, 17×17×17 k-mesh for the density of states): 32 s on 16 vCPUs (AMD EPYC)."]}}